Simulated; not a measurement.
{"formula": "K3Pm3US8", "space_group": "R-3m", "property": "relaxed structure and formation energy", "method": {"name": "r²SCAN+rVV10", "program": "Our DFT code, and our DFT code for spin–orbit coupling", "known_error": "On compounds of Pa to Cm in our tests, with or without rVV10, it missed over 50 measured formation enthalpies by 0.07 to 0.08 eV per atom and 147 volumes by 2.2% on average. Its competing phases and elements may have used any of our builds. Put on one zero, their energies agreed within 0.13 meV per atom in nine of ten, but about one magnetic run in fifty ended in another state."}, "notes": ["A learned potential took the relaxation's first steps, and DFT finished it. No distortion of lower symmetry was looked for, except any that an order of spins or orbitals brings, so the crystal may be unstable against one.", "The values with spin–orbit coupling rest on a further run, with no atom moved and the spins started along c. All the others leave it out. With Pa to Cm we haven't tested the coupling's effect on the formation energy against measurement, and it can differ much between functionals and between programs.", "The hull is built from a list of measured and predicted phases of these elements, in the same method. Most of those were relaxed by a learned potential and then loosely by DFT, which in a few left the potential's cell as it was.", "The density takes Pm's mass number as 145.", "A label such as S1 counts that element's sites, in the structure's order.", "The formation energy is relative to bcc K, double hcp Pm, α-U and orthorhombic S₈.", "Our list of phases has no other structure of this formula, so none was compared.", "Pm is calculated as trivalent, with its 4f electrons held in the core, so their moment and levels are left out. Its PAW file is pslibrary's, regenerated with an added f projector that was set by agreement with VASP.", "A partly filled 5f shell has several states in r²SCAN, and a calculation can end in one that is up to 0.1 eV per atom above the lowest, with another gap and another ranking of the magnetic orders.", "The moments on uranium are the spins alone, without the orbital moment, which opposes the spin and is usually as large or larger. The real moments on uranium, and their order, may be quite different, or they may vanish.", "Its gap is called direct or indirect in the zone of the magnetic cell, which is twice as large as the crystal's primitive cell and folds its bands. r²SCAN puts the filled 5f levels of uranium too high and the empty ones too low, so the real gap may be much wider than r²SCAN's.", "With spin–orbit coupling a gap in r²SCAN+rVV10 is usually too narrow, so it needn't be nearer the real one than the gap without.", "r²SCAN+rVV10 can choose the wrong magnetic order, or give one to a crystal that really has none."], "structure": {"cell": {"a": 8.225, "c": 22.017}, "sites": [["K", "9d", 0.5, 0, 0.5], ["Pm", "9e", 0.5, 0, 0], ["U", "3a", 0, 0, 0], ["S", "6c", 0, 0, 0.2638], ["S", "18h", 0.1612, 0.8388, 0.067]], "relaxed_in": "r²SCAN+rVV10", "before_relaxation": {"source": "a calculated one from the Alexandria database", "space_group": "R-3m", "cell": {"a": 8.25, "c": 22.463}, "sites": [["K", "9d", 0.5, 0, 0.5], ["Pm", "9e", 0.5, 0, 0], ["U", "3a", 0, 0, 0], ["S", "6c", 0, 0, 0.2648], ["S", "18h", 0.16, 0.84, 0.0654]]}}, "values": {"formation_energy_eV_per_atom": -2.073, "energy_above_hull_meV_per_atom": 23, "band_gap_eV": 0.91, "gap_is_direct": false, "least_direct_gap_eV": 0.97, "density_g_per_cm3": 4.04, "volume_Å3_per_atom": 28.66, "magnetic_order_without_4f_moments": "antiferromagnetic", "kind_of_order_is_decided_in_this_method": true, "net_moment_without_4f_moments_μB_per_formula_unit": 0.0, "formation_energy_with_spin_orbit_eV_per_atom": -2.075, "band_gap_with_spin_orbit_eV": 0.77, "dimensions_of_bonding": 3, "is_polar": false, "nearest_neighbours_Å": {"U–S": 2.73, "Pm–S": 2.83, "K–S": 3.2}, "neighbours": {"K": "6 S (2 at 3.20 and 4 at 3.21 Å) [KS₆ octahedron, angles 77 to 103°]", "Pm": "6 S at 2.83 Å [PmS₆ octahedron, angles 83 to 97°]", "U": "6 S at 2.73 Å [US₆ octahedron, angles 86 to 94°]", "S1": "3 Pm at 2.83 Å and 3 K at 3.20 Å", "S2": "1 U at 2.73 Å, 2 Pm at 2.83 Å and 2 K at 3.21 Å"}, "lowest_mixture_of_other_formulas": [{"formula": "KPmS2", "space_group": "R-3m", "share_of_atoms": 0.533, "formation_energy_eV_per_atom": -2.164, "structure_is_by_analogy": true}, {"formula": "Pm2US5", "space_group": "Pnma", "share_of_atoms": 0.267, "formation_energy_eV_per_atom": -2.225, "structure_is_by_analogy": true}, {"formula": "K2US3", "space_group": "C2/m", "share_of_atoms": 0.2, "formation_energy_eV_per_atom": -1.746, "structure_is_by_analogy": true}], "energy_above_that_mixture_meV_per_atom": 23}, "notes_on_the_results": {"notes": ["Through its 6 S, Pm shares edges with 4 Pm and 2 U. Through its 6 S, U shares edges with 6 Pm. That count leaves out K.", "Formation energies here have false steps from one lanthanide to the next. The energy above the hull mostly cancels these steps. These calculations overstate the lanthanides' contraction. In our r²SCAN tests against measured cells, insulators' volumes were typically 2% too large with Pr or Nd and 1 to 2% too small with Dy to Tm, against 0.5% too large with Y, La or Lu.", "Promethium and uranium have no stable isotopes, so this crystal is radioactive.", "The earlier builds can't add it with PAW files that hold 4f electrons in the core. The runs started from the ground state's moments, but not from its filling of the f orbitals, and may have ended in another. The two runs' gaps are 0.85 eV with the coupling and 0.99 eV without it, and the gap that is given adds that change to the ground state's own. The run with the coupling was started afresh, and also from the state without it. The starts ended within 0.1 meV per atom of each other, and the first is given. The spins' common axis was held where it started, and another may be lower in energy."]}, "run_times": {"relaxation_and_ground_state": ["The learned potential PET-OMat, first guess at the structure, which DFT may not use (15 atoms): 9 s on 4 vCPUs (AMD EPYC).", "Our DFT code, r²SCAN+rVV10 single point, 2 runs (15 atoms, spin-polarised): 61 s (3×3×3 k-mesh, light settings) and 75 s (25 k-points) on 4 vCPUs (Intel Xeon).", "Our DFT code, r²SCAN+rVV10 single point, 5 runs (spin-polarised): from 15 s (15 atoms, 108 k-points, light settings) to 69 s (30 atoms, 49 k-points, light settings) on 16 vCPUs, summing to 2.8 min.", "Our DFT code, r²SCAN+rVV10 relaxation, 5 runs (spin-polarised): from 3.5 min (15 atoms, 108 k-points, 7 steps) to 6.7 min (30 atoms, 24 k-points, 6 steps) on 16 vCPUs (Intel Xeon), summing to 24 min.", "Our DFT code, r²SCAN+rVV10 single point (15 atoms, 108 k-points, light settings): 14 s on 4 vCPUs (Intel Xeon).", "Our DFT code, r²SCAN+rVV10 single point, 15 runs (spin-polarised): from 10 s (15 atoms, 3×3×3 k-mesh, light settings) to 2.1 min (30 atoms, 60 k-points) on 16 vCPUs, summing to 9.1 min.", "Our DFT code, r²SCAN+rVV10 single point with band energies, 2 runs (30 atoms, 60 k-points, spin-polarised): 3.0 min (bands at 14 k-points) and 3.8 min (bands at 107 k-points) on 16 vCPUs.", "Our DFT code, r²SCAN+rVV10 single point with band energies (30 atoms, 18 k-points, bands at 12 k-points, spin-polarised): 2.0 min on 16 vCPUs (Intel Xeon).", "Our DFT code, r²SCAN+rVV10+SOC single point with band energies, 2 runs (30 atoms, 18 k-points, bands at 12 k-points, with a search for the band edges over many further k-points): 7.7 min and 14 min (after an SCF without the coupling) on 16 vCPUs (Intel Xeon).", "Together these used 18 vCPU-hours."]}}